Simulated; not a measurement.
{"formula": "Ba4YMn3O12", "space_group": "R-3m", "property": "phonon spectrum", "method": {"name": "harmonic phonons by finite displacements in r²SCAN+U", "program": "The DFT code for the forces and phonopy 4.13 for the interpolation, with our own scripts for the force constants and sums", "known_error": "In our tests on crystals that r²SCAN makes magnetic metals, the highest optical frequency at Γ, without any longitudinal shift, was typically 4% from the measured one and at worst 19% (12 crystals), but it gave a stable ferromagnet (hcp Co) a large imaginary mode in two programs."}, "notes": ["The force constants are from frozen waves at 6 distinct wavevectors, on a superlattice that is at least 11 Å across. The softest waves were calculated again with more k-points.", "Its magnetic state has less symmetry than its space group, as has any distortion that comes with it, which can split modes, and where it makes two kinds of one named point, the softer is listed.", "The electrons are smeared by 0.15 eV, which weakens any anomaly that comes from the Fermi surface.", "The sums over the modes are given whether or not the crystal survives to each temperature, and leave out anharmonicity, thermal expansion, the electrons' part and the spins' part.", "The k-points can move a metal's low modes far: in our tests a denser mesh raised one by half in one metal, and made a large imaginary one real in another.", "An instability that the Fermi surface causes between the calculated wavevectors could be missed, as could a weak one to a uniform strain.", "The Debye temperature is that of a Debye spectrum with the same mean frequency, and can lie far from the usual one, which rests on the sound waves.", "The dispersion's lines are in the reciprocal axes of the conventional cell, and run from Γ up to the wave that doubles the primitive cell. A point with * is interpolated, which is least sure for the lowest branches, and can make a real mode imaginary. The moments make some equivalent directions unlike. Each line is only one of those, and its indices don't say which.", "Wavevectors q are in the reciprocal axes of the conventional cell.", "The remaining notes are on the crystal's structure and ground state.", "r²SCAN+U can choose the wrong magnetic order, or give one to a crystal that really has none."], "caution": "Some of these results are doubtful; see the notes after them.", "values": {"has_imaginary_modes": false, "highest_frequency_cm-1": 750, "optical_frequencies_at_gamma_cm-1": [68, 73, 77, 80, 81, 85, 87, 90, 105, 107, 108, 117, 120, 124, 131, 140, 150, 170, 205, 205, 213, 220, 224, 225, 247, 253, 255, 266, 302, 314, 318, 329, 340, 344, 344, 380, 389, 391, 392, 410, 413, 415, 421, 440, 506, 515, 519, 521, 526, 588, 595, 596, 608, 618, 622, 627, 750], "frequencies_at_zone_boundary_cm-1": {"q = (0, 0, 3/2)": [33, 38, 53, 55, 60, 70, 74, 83, 84, 90, 105, 106, 114, 118, 122, 128, 133, 134, 138, 147, 151, 160, 197, 210, 217, 229, 234, 245, 254, 266, 267, 305, 312, 333, 337, 338, 343, 349, 351, 389, 392, 396, 411, 413, 415, 421, 438, 493, 514, 518, 523, 526, 589, 591, 597, 608, 618, 623, 631, 750], "q = (0, 1/2, 1)": [54, 65, 66, 74, 77, 79, 85, 91, 96, 98, 100, 101, 105, 119, 120, 141, 148, 167, 174, 179, 196, 200, 206, 210, 213, 215, 255, 263, 269, 272, 284, 300, 320, 326, 331, 337, 340, 350, 378, 389, 398, 402, 414, 415, 427, 440, 443, 484, 516, 529, 542, 553, 567, 584, 593, 606, 606, 616, 627, 741], "q = (1/2, 0, 1/2)": [64, 68, 71, 74, 77, 89, 90, 92, 94, 96, 102, 103, 108, 120, 122, 151, 154, 156, 156, 171, 174, 203, 208, 214, 234, 240, 247, 248, 252, 257, 290, 306, 308, 325, 339, 344, 353, 354, 382, 382, 390, 405, 413, 414, 430, 440, 443, 483, 516, 529, 538, 556, 576, 580, 594, 605, 606, 616, 621, 743]}, "dispersion_cm-1": {"(ζ, 0, 0)": {"ζ = 0": [0, 0, 0, 68, 73, 77, 80, 81, 85, 87, 90, 105, 107, 108, 117, 120, 124, 131, 140, 150, 170, 205, 205, 213, 220, 224, 225, 247, 253, 255, 266, 302, 314, 318, 329, 339, 344, 344, 380, 389, 391, 392, 410, 413, 415, 421, 440, 506, 515, 519, 521, 526, 588, 595, 596, 608, 618, 622, 627, 750], "ζ = 3/4*": [51, 60, 64, 69, 75, 80, 81, 89, 91, 94, 101, 103, 114, 118, 122, 136, 141, 146, 152, 161, 169, 174, 199, 209, 226, 233, 240, 247, 260, 262, 276, 305, 316, 330, 335, 339, 347, 349, 363, 390, 396, 399, 412, 416, 423, 428, 440, 488, 516, 525, 527, 541, 580, 589, 592, 608, 615, 617, 627, 746], "ζ = 3/2": [54, 65, 66, 74, 77, 79, 85, 91, 96, 98, 100, 101, 105, 119, 120, 141, 148, 167, 174, 179, 196, 200, 206, 210, 213, 215, 255, 263, 269, 272, 284, 300, 320, 326, 331, 337, 340, 350, 378, 389, 398, 402, 414, 415, 427, 440, 443, 484, 516, 529, 542, 553, 567, 584, 593, 606, 606, 616, 627, 741]}, "(ζ, ζ, 0)": {"ζ = 0": [0, 0, 0, 68, 73, 77, 80, 81, 85, 87, 90, 105, 107, 108, 117, 120, 124, 131, 140, 150, 170, 205, 205, 213, 220, 224, 225, 247, 253, 255, 266, 302, 314, 318, 329, 339, 344, 344, 380, 389, 391, 392, 410, 413, 415, 421, 440, 506, 515, 519, 521, 526, 588, 595, 596, 608, 618, 622, 627, 750], "ζ = 1/3*": [66, 67, 69, 71, 75, 80, 88, 92, 96, 97, 101, 104, 110, 138, 147, 151, 153, 158, 166, 177, 185, 187, 203, 207, 224, 233, 248, 254, 263, 274, 289, 308, 314, 325, 329, 340, 348, 352, 374, 392, 398, 400, 412, 419, 427, 442, 444, 477, 518, 523, 556, 560, 562, 589, 594, 601, 610, 615, 624, 739], "ζ = 1/2": [54, 65, 66, 74, 77, 79, 85, 91, 96, 98, 100, 101, 105, 119, 120, 141, 148, 167, 174, 179, 196, 200, 206, 210, 213, 215, 255, 263, 269, 272, 284, 300, 320, 326, 331, 337, 340, 350, 378, 389, 398, 402, 414, 415, 427, 440, 443, 484, 516, 529, 542, 553, 567, 584, 593, 606, 606, 616, 627, 741]}, "(0, 0, ζ)": {"ζ = 0": [0, 0, 0, 68, 73, 77, 80, 81, 85, 87, 90, 105, 107, 108, 117, 120, 124, 131, 140, 150, 170, 205, 205, 213, 220, 224, 225, 247, 253, 255, 266, 302, 314, 318, 329, 339, 344, 344, 380, 389, 391, 392, 410, 413, 415, 421, 440, 506, 515, 519, 521, 526, 588, 595, 596, 608, 618, 622, 627, 750], "ζ = 3/4*": [19, 21, 46, 64, 66, 75, 75, 82, 86, 89, 104, 105, 106, 112, 117, 120, 123, 129, 143, 150, 157, 192, 200, 212, 220, 227, 228, 243, 254, 263, 266, 304, 313, 327, 331, 341, 342, 342, 370, 389, 391, 395, 410, 413, 415, 421, 439, 499, 515, 518, 522, 526, 588, 593, 596, 608, 618, 622, 629, 750], "ζ = 3/2": [33, 38, 53, 55, 60, 70, 74, 83, 84, 90, 105, 106, 114, 118, 122, 128, 133, 134, 138, 147, 151, 160, 197, 210, 217, 229, 234, 245, 254, 266, 267, 305, 312, 333, 337, 338, 343, 349, 351, 389, 392, 396, 411, 413, 415, 421, 438, 493, 514, 518, 523, 526, 589, 591, 597, 608, 618, 623, 631, 750]}}, "density_of_states": {"bin_width_cm-1": 40, "percent_of_modes": [0, 9, 14, 8, 6, 7, 7, 5, 8, 6, 7, 2, 3, 5, 5, 7, 0, 0, 2]}, "mean_frequency_cm-1": 303, "mean_frequency_by_element_cm-1": {"Ba": 89, "Y": 192, "Mn": 314, "O": 381}, "debye_temperature_of_the_mean_frequency_K": 582, "widest_gap_cm-1": 104, "branch_groups": [{"branches": 31, "range_cm-1": [0, 292], "kinetic_energy_percent": {"O": 40, "Ba": 39, "Mn": 13}}, {"branches": 16, "range_cm-1": [299, 446], "kinetic_energy_percent": {"O": 76, "Mn": 23}}, {"branches": 1, "range_cm-1": [477, 506], "kinetic_energy_percent": {"O": 84, "Mn": 15}}, {"branches": 11, "range_cm-1": [513, 631], "kinetic_energy_percent": {"O": 89, "Mn": 11}}, {"branches": 1, "range_cm-1": [735, 750], "kinetic_energy_percent": {"O": 94}}], "zero_point_energy_meV_per_atom": 56.4, "vibrational_free_energy_meV_per_atom": {"50 K": 56, "100 K": 54, "200 K": 41, "298 K": 21, "600 K": -80, "1000 K": -271}, "vibrational_entropy_J_per_K_mol_atoms": {"50 K": 2.3, "100 K": 7.2, "200 K": 16.4, "298 K": 23.9, "600 K": 39.4, "1000 K": 51.6}, "isochoric_heat_capacity_J_per_K_mol_atoms": {"50 K": 4.6, "100 K": 9.9, "200 K": 16.8, "298 K": 20.3, "600 K": 23.5, "1000 K": 24.4}, "isochoric_specific_heat_at_298_K_J_per_g_K": 0.407, "mean_on_site_force_constant_N_per_m": {"Ba": 72, "Y": 217, "Mn": 390, "O": 164}, "rms_displacement_along_one_axis_at_298_K_Å": {"Ba": 0.093, "Y": 0.067, "Mn": 0.067, "O": 0.096}, "rms_displacement_along_one_axis_at_0_K_Å": {"Ba": 0.039, "Y": 0.034, "Mn": 0.037, "O": 0.061}, "rms_displacement_by_axis_at_298_K_Å": {"Ba": {"c": 0.104, "perpendicular to c": 0.087}, "Y": {"c": 0.065, "perpendicular to c": 0.068}, "Mn": {"c": 0.069, "perpendicular to c": 0.066}, "O": {"c": 0.099, "perpendicular to c": 0.094}}}, "structure": {"cell": {"a": 5.81, "c": 28.509}, "sites": [["Ba", "6c", 0, 0, 0.1304], ["Ba", "6c", 0, 0, 0.2834], ["Y", "3a", 0, 0, 0], ["Mn", "3b", 0, 0, 0.5], ["Mn", "6c", 0, 0, 0.4114], ["O", "18h", 0.1462, 0.8538, 0.4579], ["O", "18h", 0.1548, 0.8452, 0.622]], "relaxed_in": "r²SCAN+U (U = 1.7 eV on Mn)", "starting_structure": "a guess, made by putting other elements into another crystal's structure, and relaxing or resizing it with learned potentials"}, "ground_state": {"method": "r²SCAN+U", "program": "dft", "energy_above_hull_meV_per_atom": 12, "magnetic_order": "antiferromagnetic", "kind_of_order_is_decided_in_this_method": false}, "notes_on_the_results": {"notes": ["The zone's boundary is listed only where a wave doubles the cell. The softest mode there has 42% of its kinetic energy on Ba, 29% on O, 16% on Mn and 13% on Y, and moves the atoms mostly perpendicular to c. O moves furthest.", "It's calculated as a metal, without LO–TO splitting, so if the real crystal has a gap, the top of each band of modes may be too low.", "The forces are those of its calculated antiferromagnetic order at 0 K.", "The remaining notes are on the crystal's structure and ground state.", "The magnetic order is undecided, since the lowest states are too close to rank with confidence.", "In its magnetic order, a distortion strains the crystal by up to 0.5% and shifts atoms by up to 0.02 Å, which is averaged out in the structure that is given.", "The ground state's Fermi level lies about 0.1 eV below a gap of about 2.8 eV, with 2 holes between them for every 40 atoms. A functional without exact exchange, or a high symmetry, can spread out a carrier that the real crystal traps.", "The crystal comes out as a metal with its U, which suits insulators: a U favours moments, and an order of charges or orbitals that would open a gap can be missed."]}, "run_times": {"this_property": ["r²SCAN+U single point, 179 runs (spin-polarised): from 48 s (40 atoms, 96 k-points) to 14 min (80 atoms, 120 k-points) on 16 vCPUs, summing to 8.3 h.", "phonopy, phonon spectrum and thermal properties from given force constants (20 atoms): 2 s on 4 vCPUs (AMD EPYC).", "phonopy, phonon density of states from given force constants (20 atoms): 1 s on 4 vCPUs (AMD EPYC).", "phonopy, phonon dispersion from given force constants (20 atoms): 2 s on 4 vCPUs (AMD EPYC).", "Together these used 132 vCPU-hours."]}}